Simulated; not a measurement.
{"material": "amorphous Nb₁₉Ti₁₂Ta₆Te₆₃ oxide", "nominal_atomic_percent": {"Nb": 6.08, "O": 68.0, "Ta": 1.92, "Te": 20.16, "Ti": 3.84}, "how_its_cells_were_made": "The learned potential PET-MAD-S 1.6 cooled 6 melts of about 100 atoms (starting temperature 2800 to 3000 K) at 62 to 65 K/ps, with its pressure corrected to DFT's, to 45% of their starting temperature, and then to 300 K in a few ps. VASP, in r²SCAN+rVV10 without spin, then relaxed each glass's atoms and volume at 0 K. Springs kept the hot anions from pairing. So fast a quench leaves more disorder than a real glass has, and the composition may really crystallise or unmix.", "cell": "Number 5 of 6. One cell's values scatter about the glass's.", "atoms_in_the_cell": {"Nb": 6, "O": 68, "Ta": 2, "Te": 20, "Ti": 4}, "structure": {"method": "A learned potential's quench, last relaxed in r²SCAN+rVV10 by our DFT code.", "cubic_cell_side_angstrom": 11.318, "positions_angstrom": {"Nb": [[4.44, 6.53, 9.79], [2.24, 8.61, 8.34], [7.95, 10.4, 6.49], [5.88, 9.58, 9.51], [5.71, 1.6, 2.07], [4.19, 7.64, 2.07]], "O": [[0.18, 1.64, 6.37], [1.26, 6.58, 0.47], [5.97, 8.56, 2.49], [4.43, 0.42, 1.03], [4.62, 1.18, 3.63], [2.46, 6.97, 9.24], [0.65, 2.26, 3.66], [1.22, 1.24, 9.08], [0.12, 4.07, 1.7], [7.03, 11.07, 2.92], [7.69, 4.48, 1.15], [9.1, 8.91, 10.53], [2.46, 7.06, 2.82], [4.85, 3.07, 1.55], [9.05, 10.82, 4.96], [4.01, 7.18, 0.29], [6.81, 5.41, 4.47], [8.89, 9.01, 2.45], [4.92, 11.12, 9.32], [9.66, 2.5, 0.72], [0.5, 8.48, 7.13], [9.14, 4.2, 3.47], [0.0, 6.12, 9.4], [1.78, 9.42, 4.47], [6.91, 2.71, 3.21], [2.74, 4.72, 1.56], [5.87, 5.53, 10.76], [8.93, 10.94, 1.07], [6.51, 7.39, 8.99], [6.78, 9.71, 7.87], [7.5, 2.39, 9.75], [0.1, 9.1, 0.85], [10.75, 6.72, 2.44], [7.24, 10.79, 10.64], [7.27, 1.69, 0.87], [3.83, 1.66, 7.7], [4.22, 8.55, 9.22], [5.09, 6.0, 2.59], [3.48, 9.44, 1.92], [0.55, 3.72, 8.04], [2.47, 3.16, 5.55], [9.72, 10.24, 7.71], [4.21, 8.08, 4.29], [2.49, 10.47, 8.49], [2.12, 5.42, 7.16], [6.2, 8.72, 11.19], [6.25, 0.27, 5.83], [4.79, 6.06, 7.76], [3.09, 8.38, 6.69], [2.16, 10.68, 11.26], [5.23, 2.86, 5.69], [0.62, 8.71, 9.74], [7.01, 9.17, 5.08], [9.54, 5.96, 5.36], [1.38, 3.94, 10.54], [8.17, 0.77, 7.52], [10.61, 8.28, 4.6], [3.52, 4.91, 9.64], [9.15, 3.28, 7.57], [9.47, 1.55, 2.94], [4.14, 5.39, 5.22], [7.97, 7.13, 0.9], [1.94, 2.11, 1.2], [7.41, 5.4, 7.15], [8.67, 8.35, 6.56], [1.21, 5.02, 4.03], [0.11, 0.51, 1.11], [10.98, 10.66, 3.28]], "Ta": [[1.1, 5.58, 2.22], [7.96, 9.18, 0.57]], "Te": [[8.39, 4.53, 5.28], [0.21, 10.57, 11.02], [10.02, 8.38, 7.9], [7.71, 5.67, 11.05], [9.32, 7.38, 3.48], [8.53, 1.02, 10.93], [4.56, 1.12, 5.62], [6.39, 6.96, 7.12], [3.19, 0.82, 9.23], [11.31, 10.04, 4.99], [2.77, 11.18, 1.73], [11.11, 7.37, 10.99], [0.62, 3.44, 5.13], [3.6, 4.34, 6.79], [2.51, 7.66, 4.93], [11.04, 2.04, 8.16], [7.48, 2.49, 7.86], [5.79, 9.88, 3.85], [5.22, 4.55, 3.78], [2.94, 3.41, 0.22]], "Ti": [[1.44, 5.09, 9.06], [11.31, 2.22, 1.86], [8.43, 3.1, 2.19], [9.12, 11.12, 3.01]]}}, "density": {"method": "The volume that VASP's r²SCAN+rVV10 gave after the learned potential's quench.", "known_error": "It was 4% from the measured density (root mean square) in 45 oxide glasses and dense films.", "g_per_cm3": 5.44}, "thermal_conductivity": {"method": "Calculated by the harmonic theory of Allen and Feldman, in r²SCAN+rVV10 without spin, by our plane-wave PAW DFT code. That relaxed the cell's atoms again at its volume, to 0.003 eV/Å, and found its force constants by perturbation theory, at 500 eV and Γ. They were interpolated to 4×4×4 wavevectors, with the long-ranged forces of the Born charges. A mode's diffusivity sums its couplings to the others by the heat flux, and we gave that sum's delta function a Gaussian's standard deviation of 1 meV, which is four spacings of the lower half of the modes. The modes have Bose–Einstein statistics, and the structure is frozen at every temperature. Anharmonicity, the long free paths of sound waves, any electrons' heat and a film's interfaces are left out.", "known_error": "It usually reads low, and it failed its check on films. For about 55 bulk oxide glasses at room temperature, it gave a median 0.8 of the measured value, and 0.65 to 1.1 for eight in ten. About a quarter of those were measured as diffusivities, which we multiplied by our own heat capacities. For 19 oxide and nitride films the median was 0.8 too, but that range was 0.5 to 1.6, and it predicted the changes between one laboratory's films no better than assuming none. In–Zn and In–Ga–Zn oxides read 0.45 to 0.75, and no oxide of Hf or Zr could be checked. Other temperatures are nearly unchecked, and the cold values can be much lower still, as Si₃N₄'s was at 100 K.", "at_300_k_w_per_m_k": 0.675, "along_x_y_and_z_at_300_k_w_per_m_k": [0.611, 0.719, 0.696], "by_temperature_w_per_m_k": {"100 K": 0.358, "150 K": 0.482, "200 K": 0.569, "250 K": 0.631, "300 K": 0.675, "400 K": 0.732, "500 K": 0.765, "600 K": 0.784}}, "dielectric_response": {"method": "Perturbation theory in r²SCAN+rVV10 by our DFT code, on a shifted 2×2×2 mesh, with the ions' part from the harmonic modes at Γ. One soft mode can dominate that part in a cell.", "known_error": "These weren't themselves checked against measurements. In 356 oxide cells both constants were a median 2% above those of a method in VASP, whose static constant erred by about 25% against measured oxides. That one was 1.6 to 1.8 times too high for five of nine films with much La or Zr, and only 0.4 to 0.6 of the four highest measured constants, those of Nb₂O₅, SrTa₂O₆, LaLuO₃ and a bismuth borate.", "electronic_dielectric_constant": 4.98, "static_dielectric_constant": 29.6, "mean_born_charges_e": {"Nb": 6.87, "O": -2.46, "Ta": 6.44, "Te": 4.56, "Ti": 5.58}}, "run_times": ["r²SCAN+rVV10 relaxation, perturbation theory with a field and Allen–Feldman sums in our DFT code (100 atoms): 617 s on 16 vCPUs (AMD EPYC)."]}